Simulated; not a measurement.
{"formula": "Cu2CdGeTeS3", "space_group": "Cm", "property": "point defect", "of": {"defect": "Cd vacancy"}, "method": {"name": "r²SCAN supercell at one k-point, searched from several starting structures in PBEsol, corrected for its size, and set against HSE06's band edges", "program": "VASP 6.6.1, with our DFT code for the band edges and the permittivity, and pydefect 0.10.1 for the correction"}, "notes": ["Charges from +2 to −2 were calculated, in a supercell of 48 atoms whose images lie 10.4 Å apart. There, at one mean-value k-point, away from Γ, VASP relaxed 21 defect structures with PBEsol, and then, with r²SCAN, the best at each charge that the defect held. A relaxation stops, often at its first step in the second functional, once it is predicted to gain under 4 meV more in the first or 8 meV in the second, and that gain is counted. One that runs out of steps may have up to 50 meV left. The size correction (after Kumagai and Oba) uses a static permittivity of 11.2 to 11.7 by axis, from our DFT code's perturbation theory with r²SCAN. That functional gives this crystal a direct gap of only 0.50 eV, so the permittivity is a rough one, from a coarse k-mesh that avoids the points of high symmetry.", "At a charge of 0 or above, the vacancy's holes can bond the anions around it in many ways. So further starting structures brought those anions together, or moved one towards the empty site. The most promising new structures, if any, were also relaxed in r²SCAN, and count where it finds them clearly lower. A still lower one isn't ruled out.", "The remaining notes are on the crystal's structure and ground state.", "r²SCAN puts Cu's and Ag's filled d levels too high, so such a compound's gap is typically 0.6 to 1.1 eV too narrow, and can close."], "caution": "Some of these results are doubtful; see the notes after them.", "structure": {"cell": {"a": 8.033, "b": 7.992, "c": 6.672, "beta": 125.58}, "sites": [["Cu", "4b", 0, 0.2234, 0], ["Cd", "2a", 0.4881, 0, 0.4547], ["Ge", "2a", 0.9656, 0, 0.4669], ["Te", "2a", 0.3575, 0, 0.7596], ["S", "2a", 0.8784, 0, 0.7346], ["S", "4b", 0.3474, 0.2754, 0.2073]], "relaxed_in": "r²SCAN", "starting_structure": "a calculated one from the Open Quantum Materials Database"}, "values": {"host_band_gap_eV": 1.2, "stable_charges": [0, -2], "transition_levels": [{"charges": "0/-2", "above_valence_band_eV": 0.35, "below_conduction_band_eV": 0.86}], "formation_energy_with_fermi_level_at_valence_band_top_eV": {"0": 1.34, "-2": 2.03}, "formation_energy_with_fermi_level_in_mid_gap_eV": 0.83, "growth_for_these_energies": {"favours_the_defect": "most", "chemical_potentials_from_elements_at_0_K_eV": {"Cd": -1.08}, "in_equilibrium_with": ["the phases into which the crystal would decompose, in its place", "solid CdTe from the Materials Project", "solid GeTe from Alexandria", "solid Cu₅Ge₂S₇ (structure by analogy)", "solid Cu₂CdGeS₄ from the Materials Project", "solid GeS₂ from the Materials Project"]}, "opposite_growth": {"chemical_potentials_from_elements_at_0_K_eV": {"Cd": -1.0}, "in_equilibrium_with": ["the phases into which the crystal would decompose, in its place", "elemental Ge", "solid CdTe from the Materials Project", "solid GeTe from Alexandria"], "adds_to_formation_energy_eV": 0.07}}, "ground_state": {"method": "r²SCAN", "program": "our DFT code", "energy_above_hull_meV_per_atom": 41, "magnetic_order": "none"}, "notes_on_the_results": {"notes": ["Aligned by the mean electrostatic potential, HSE06's valence-band top lies 0.57 eV below r²SCAN's, and its conduction-band bottom 0.12 eV above r²SCAN's, whose gap is 0.51 eV with the supercell's settings. These values leave out spin–orbit coupling, which hardly changes the ground state's gap. Unless it is said below, a deep level stays put while those edges move, so its depth changes by that edge's shift.", "The level (0/−2) takes more than one electron at once (negative U), and there the charge −1 lies 0.14 eV higher by a hydrogen-like estimate.", "At a charge of −2, its 3 nearest S (at first 2.55 to 2.58 Å away) move about 0.1 Å inwards, and its nearest Te (at first 2.78 Å away) moves about 0.4 Å inwards. At a charge of 0, its 3 nearest S (at first 2.55 to 2.58 Å away) move by 0.1 to 0.5 Å inwards, and its nearest Te (at first 2.78 Å away) moves about 0.75 Å inwards, and one S and one Te have formed a bond of 2.51 Å.", "These energies put the crystal 41 meV per atom above its competing phases of other formulas, so it is taken as level with them, which narrows the chemical potentials' range or fixes them.", "With the Fermi level less than 0.19 eV below the conduction-band bottom its energy is below zero, so it would form until it had pushed the Fermi level back.", "The level (0/−2) lies inside r²SCAN's own valence band, and would leave the gap if it moved with that edge to HSE06's."], "on_the_method": {"known_error": "This sort of defect wasn't checked systematically, but donors' levels deeper than 0.1 eV were 0.4 eV from measured ones on average, and anion vacancies' 0.6 eV; formation energies were 0.5 eV off for Schottky and Frenkel pairs, nearly all in halides, and a like calculation of neutral oxygen vacancies was 0.8 eV off."}}, "run_times": {"this_property": ["Our DFT code, r²SCAN single point (8 atoms, 60 k-points): 6 s on 4 vCPUs (AMD EPYC).", "Our DFT code, HSE06 single point with band energies (8 atoms, 80 k-points, bands at 1 k-point): 44 s on 16 vCPUs (AMD EPYC).", "Our DFT code, r²SCAN single point with band energies (8 atoms, 5×5×5 k-mesh, bands at 4 k-points): 11 s on 4 vCPUs (AMD EPYC).", "Our DFT code, r²SCAN DFPT permittivity and Born charges with their ground state (8 atoms, 48 k-points): 69 s on 16 vCPUs (AMD EPYC).", "Our DFT code, r²SCAN DFPT Γ-point phonons with their ground state (8 atoms, 48 k-points): 9.9 min on 16 vCPUs (AMD EPYC).", "pydefect, finite-size charge corrections, 14 runs: 1 to 3 s each on 4 vCPUs (AMD EPYC), summing to 36 s.", "Its runs, timed or not, include those on the perfect crystal, and any on an element, but not those behind its hull of competing phases."]}}